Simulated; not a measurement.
{"formula": "PuSiPO", "space_group": "Pmc2_1", "property": "magnetic ground state among collinear orders", "method": {"name": "r²SCAN", "program": "dft", "known_error": "On compounds of Ce, Yb and the actinides in our tests, it told rightly whether a magnet has a net moment or is an antiferromagnet in 29 of 41, and gave moments to 30 of 43 that have no magnetic order."}, "notes": ["The moments are spins alone, and a site's is that within a sphere whose radius is about 0.4 of its atom's shortest bond.", "The values with spin–orbit coupling rest on a further run, with no atom moved and the spins started along c. All the others leave it out. A small change in an actinide's spin doesn't show that the coupling matters little.", "A partly filled 5f shell has several states in r²SCAN, and a calculation can end in one that is up to 0.1 eV per atom above the lowest, with another gap and another ranking of the magnetic orders. In our tests, r²SCAN's volumes for metals with moments on plutonium ran from 6% too small to 10% too large.", "The moments on plutonium are the spins alone, without the orbital moment, which opposes the spin and is usually as large or larger. The real moments on plutonium, and their order, may be quite different, and in many such metals they vanish. With five 5f electrons plutonium's real moment is about 1 μB at most, and with six it is zero, so a larger spin here doesn't mean a larger real moment.", "DFT can miss strong correlation in the 5f bands of plutonium, so the real states at the Fermi level may be quite different.", "r²SCAN can give a metal moments that are too large, or that the real one lacks, and can choose the wrong order."], "caution": "Some of these results are doubtful; see the notes after them.", "values": {"magnetic_order": "antiferromagnetic", "kind_of_order_is_decided_in_this_method": true, "net_moment_μB_per_formula_unit": 0.0, "site_moments_μB": {"Pu": [4.78, -4.78], "P": [0.07, -0.07]}, "with_spin_orbit": {"sizes_of_spin_moments_μB": {"Pu": 4.55}}, "without_it_on_the_same_k_points": {"sizes_of_spin_moments_μB": {"Pu": 4.78}}, "list_of_orders": [{"order": "the ground state's order (spins opposed in none of the Pu–Pu pairs at 3.99 Å, none at 4.03 Å, all at 4.68 Å and none at 5.78 Å)", "energy_meV_per_magnetic_atom": -12.1}, {"order": "parallel spins", "energy_meV_per_magnetic_atom": 0}, {"order": "spins opposed in half of the Pu–Pu pairs at 3.99 Å, half at 4.03 Å, none at 4.68 Å and all at 5.78 Å", "energy_meV_per_magnetic_atom": 8.1}, {"order": "spins opposed in half of the Pu–Pu pairs at 3.99 Å, half at 4.03 Å, all at 4.68 Å and all at 5.78 Å", "energy_meV_per_magnetic_atom": 15.1}, {"order": "spins opposed in all of the Pu–Pu pairs at 3.99 Å, none at 4.03 Å, none at 4.68 Å and all at 5.78 Å", "energy_meV_per_magnetic_atom": 15.8}]}, "structure": {"cell": {"a": 4.664, "b": 5.755, "c": 5.56}, "sites": [["Pu", "2a", 0, 0.2524, 0], ["Si", "2b", 0.5, 0.1673, 0.4407], ["P", "2a", 0, 0.2524, 0.4935], ["O", "2b", 0.5, 0.0968, 0.1143]], "relaxed_in": "r²SCAN", "starting_structure": "a calculated one from the Open Quantum Materials Database"}, "ground_state": {"method": "r²SCAN", "program": "dft", "energy_above_hull_meV_per_atom": 566}, "notes_on_the_results": {"notes": ["By their coarse meshes of k-points, the list's energies can be several meV off.", "Spins are parallel out to 4.02 Å, and opposed in all of the Pu–Pu pairs at 4.66 Å and in none at 5.56 Å. The spins form alternating (100) layers, 4.7 Å apart.", "This is the lowest state found from 12 collinear starts. The list's distances and energies, per Pu, are from rougher runs with fewer k-points, on the structure relaxed from parallel spins. With the two compared states relaxed and with the full k-points, this state lies 15.1 meV per Pu below parallel spins. The list leaves out further states, from +17.2 up."]}}